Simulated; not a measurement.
{"property": "core-level binding energies and their shifts (XPS)", "surface": "α-cristobalite SiO₂(101) with 2.4 OSiMe₃ and 2.4 OH per nm²", "species": "H (hydrogen atom), after a reaction on the surface. It has become CH4 (with CH3 from the slab, with no bond to the surface). Within the slab 1 Si–C bond opened.", "structure_from": "r²SCAN+rVV10 in our DFT code relaxed it, after a search with a learned potential. That search was for the whole adsorbate and met this product on the way, so other products may lie lower, and the barrier to it wasn't calculated. In that functional it lies at -1.11 eV from the clean slab and the free adsorbate.", "series": ["Core levels of the products of the adsorption of single atoms on α-cristobalite SiO₂(101) with 2.4 OSiMe₃ and 2.4 OH per nm², changing the element", "Core levels of the products of the adsorption of H on the metals, nitrides and oxides that meet in selective deposition, changing the surface", "Core levels of the products of the adsorption of H on α-cristobalite SiO₂(101), changing how the surface is ended"], "slab": "The slab was cut from the bulk crystal, with two sheets of tetrahedra. Its lowest layers are held at the bulk's places, and their cut bonds are capped with H. Its top was annealed with the learned potential PET-MAD-S 1.6, and r²SCAN+rVV10 then chose among several forms. SiMe₃ took the place of H in half of the silanols. Here its cell has 64 O, 36 Si, 49 H and 12 C in all, on 1.63 nm², which makes 0.61 of the added species per nm². The groups are crowded, and this is one of several ways to place them.", "definition": "A binding energy is the energy that takes one electron out of that atom's core shell, with the other electrons relaxed and the nuclei held, as in the main line of an X-ray photoelectron spectrum (XPS). It counts from the clean face's vacuum level, with the substrate's own lines held where they are on the clean face, as spectra are aligned in practice. A measured spectrum counts from the sample's Fermi level, and so lies several eV lower, so it's the distances between the lines here, the substrate's included, that compare with one. A shift is this line less the other, so that a positive one is a higher binding energy. Its initial-state part is the change in the depth of the shell's Kohn–Sham level without a hole, and its final-state part is the rest, which is negative where the hole is better screened. Satellites, multiplets and vibrations are left out.", "method": "Plane-wave PAW DFT in VASP 6.6.1, in r²SCAN, HSE06 and PBEsol, all on that one structure, with a cutoff of 450 eV, real-space projectors, Gaussian smearing of 0.05 eV, the Γ point, and the Coulomb kernel cut off across the vacuum. The PAW files are O, Si_GW, H and C. Each energy is the difference of two self-consistent total energies, with and without the hole (ΔSCF). The hole is spherical and has no spin, and the rest of the core is frozen. The runs are spin-polarised, with the total moment held at 1 μB. The electron leaves the slab. Our own classical correction turns the thin slab, with a hole in every cell, into a thick solid with one hole. It treats the hole as a charge in a layered dielectric (after Komsa and Pasquarello, Phys. Rev. Lett. 110, 095505, 2013), whose permittivity is the slab's own answer to a field in r²SCAN. With a hole the bands' fillings are held, with few or no empty bands, so VASP's warnings of too few bands and of their order are expected. The energy is minimised until a step gains under 3 meV, or for at most 21 steps (twice, if those still gain over 30), in PBEsol from the ground state's orbitals, and then in each other functional from the last one's. That aims at the state which grows out of the ground state, though where the hole pulls an empty level down, electrons can drift into it. Charges are Bader's, from critic2, and count the hole's own. They're only a rough guide to a shift, since a hole makes its atom's basin swell, and the border between two atoms of one element moves easily. So a species' gain of Bader electrons overstates what the hole draws from the slab, most of all where its atom is bonded to the surface. A bond here is a distance within about 0.4 Å of the sum of two covalent radii.", "scale": "The calculation gives only differences, so each functional is made to match one measured line of each element, which no shift depends on: C 1s at 290.84 eV in CH4 gas (as given by Wang and Chong, 2025); Si 2p3/2 at 107.1 eV in SiH4 gas (our estimate from the 107.3 eV that Ozaki et al., 2016 give for Si 2p, which we take for the doublet's centre); O 1s at 539.9 eV in H2O gas (as given by Ozaki et al., 2016).", "known_errors": "Our lab check was on OH, water and small molecules on oxides, half of them on TiO₂. r²SCAN missed 14 measured shifts between two lines of one element in one sample by 0.30 eV on average, or 11% of their mean size (HSE06 by 0.31 eV and PBEsol by 0.29 eV), and by 1.1 at most, and had the right sign in 14 of the 14 of 0.2 eV or more. It missed 4 distances between lines of unlike elements by 0.34 eV on average, or 0.16% (HSE06 by 0.26 eV and PBEsol by 0.53 eV), and by 0.5 at most. That met our own marks. It had no case like this one, with such a species on this sort of substrate, so these values' errors may be larger. On the molecules by which we chose the PAW files, r²SCAN's shifts differed on average from those of all-electron PySCF, whose whole core relaxes, by 0.05 eV for C (1%; 10 molecules; 0.03 eV in the final-state part alone), 0.18 eV for Si (7%; 6 molecules; 0.11 eV in the final-state part alone) and 0.03 eV for O (2%; 8 molecules; 0.05 eV in the final-state part alone). In tests on a few insulators and semiconductors, a line moved by 0.03 eV on average and 0.16 at most with the holes twice as far apart, at the same coverage (21 holes, in PBEsol); by 0.03 eV on average and 0.10 at most with a thicker slab (9 holes, in PBEsol); by 0.01 eV on average and 0.08 at most with a finer k-mesh (15 holes, in PBEsol); by 0.03 eV on average and 0.13 at most with a cutoff of 600 eV and exact projectors (9 holes, in r²SCAN). Between our thin slabs of one compound, the distance of the substrate's own lines from each other varies by up to about 0.4 eV (0.7 in SrTiO₃). No shift of a surface species from a free molecule was checked against measurements, and such a one also has the error of the face's vacuum level. The lines are for this coverage, and include the field of the species in the other cells. In three PBEsol tests outside metals, a quarter of the coverage moved a line by 0.14 to 0.37 eV, or 14 to 27% of the species' change to the vacuum level. A line also depends on its structure: bonds 0.02 Å shorter moved one molecule's Hf 4f by 0.22 eV.", "substrate": {"about": "Its own lines are of a hole on one atom near the clean slab's middle, which is only 7 Å under its outermost atoms, moved by their initial-state shifts to the mean of that element's atoms there.", "binding_energy_eV": {"Si 2p3/2": {"r²SCAN": 107.84, "HSE06": 107.87, "PBEsol": 107.58}, "O 1s": {"r²SCAN": 537.27, "HSE06": 537.23, "PBEsol": 537.22}}, "electronic_permittivity_in_the_slab's_middle_in_r²SCAN": 2.2, "change_of_the_vacuum_level_from_the_clean_face's_in_r²SCAN_eV": -0.03}, "lines": [{"line": "C 1s", "atom": "C1", "which_is": "surface C bonded to 4 H", "atoms_like_it_with_itself": 1, "bond_lengths_ang": {"H": [1.09, 1.09, 1.09, 1.09]}, "height_over_the_clean_face's_outermost_heavy_atom_ang": 0.7, "binding_energy_eV": {"r²SCAN": 289.74, "HSE06": 289.74, "PBEsol": 289.68}, "in_r²SCAN": {"bader_charge_without_and_with_the_hole_e": [-0.02, -1.16], "correction_for_the_hole's_images_already_included_eV": 2.36}}, {"line": "Si 2p3/2", "atom": "Si2", "which_is": "surface Si bonded to O and 2 C", "atoms_like_it_with_itself": 1, "bond_lengths_ang": {"O": [1.66], "C": [1.87, 1.87]}, "height_over_the_clean_face's_outermost_heavy_atom_ang": -1.4, "binding_energy_eV": {"r²SCAN": 106.1, "HSE06": 106.15, "PBEsol": 106.06}, "shifts": [{"from": "the substrate's own line", "eV": {"r²SCAN": -1.74, "HSE06": -1.72, "PBEsol": -1.52}, "initial-state_part_in_r²SCAN_eV": -1.39, "final-state_part_in_r²SCAN_eV": -0.35}], "in_r²SCAN": {"bader_charge_without_and_with_the_hole_e": [2.19, 1.79], "moment_without_and_with_the_hole_muB": [0.29, 0.37], "correction_for_the_hole's_images_already_included_eV": 2.19}}], "agreement_of_the_functionals": {"shifts_whose_sign_they_agree_on": 1, "shifts_whose_sign_they_disagree_on": 0, "their_mean_span": "0.22 eV, or 13% of the shifts' mean size"}, "clean_face's_top_atoms'_binding_energies_in_r²SCAN_eV": ["C bonded to 3 H and Si, 0.0 Å deep: 289.00", "Si bonded to O and 3 C, 1.4 Å deep: 105.70", "Si bonded to 4 O, 4.9 Å deep: 107.86", "C bonded to 3 H and Si, 0.8 Å deep: 288.84", "C bonded to 3 H and Si, 1.9 Å deep: 288.60", "Si bonded to 4 O, 4.3 Å deep: 107.73"], "structure": {"about": "In Å, with z along the outward normal. The atoms with lines are numbered, and the rest of the species and the slab's nearest atoms follow.", "cell_ang": [[12.857, 0.0, 0.0], [-2.052, 12.692, 0.0], [0.0, 0.0, 23.0]], "atoms": ["C1 0.00 0.00 0.00", "Si2 3.48 0.50 -2.18", "H 0.92 0.30 0.50", "H 0.12 0.10 -1.08", "H -0.23 -1.04 0.24", "H -0.81 0.64 0.33", "O 4.37 0.55 -3.58", "C 4.59 1.00 -0.76", "C 2.88 -1.25 -1.92", "H 2.26 -1.30 -1.03", "H 4.01 1.12 0.15", "H 5.35 0.23 -0.59", "H 5.10 1.94 -0.96", "H 3.72 -1.94 -1.77", "H 2.27 -1.60 -2.76", "H 1.02 2.56 -0.74", "H 3.55 3.35 -2.29", "H -2.94 -0.84 -0.52", "Si 4.62 1.18 -5.04", "H 4.17 -2.20 -3.88", "H -2.25 -1.11 -2.12", "H 6.68 0.26 -2.92", "O 0.79 0.18 -4.06", "H 0.52 1.10 -3.92", "C -2.95 -1.51 -1.38"]}, "run_times": ["the ground state of a slab in VASP, in PBEsol and then r²SCAN and then HSE06, with its answer to a field (161 atoms): 2,592 s on 16 vCPUs (Intel Xeon).", "a core hole of a slab in VASP, in PBEsol and then r²SCAN and then HSE06, 2 runs (161 atoms): 1,754 to 1,759 s each on 16 vCPUs (AMD EPYC, Intel Xeon)."]}